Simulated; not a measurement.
{"formula": "SrS3", "space_group": "Aea2", "property": "point defect", "of": {"defect": "F on S's site", "site": ["S", "8b", 0.1394, 0.1673, 0.6405]}, "method": {"name": "DD-RSH-CAM supercell at one k-point, with the atoms held where r²SCAN+rVV10 left them after a search in PBEsol, and corrected for its size", "program": "VASP 6.6.1, with our DFT code for the band gap and the permittivities, and pydefect 0.10.1 for the correction", "known_error": "Seventeen donors' levels were 0.19 eV from measured ones on average, but the six deeper than 0.1 eV were 0.4 off and the worst 1.7."}, "notes": ["The remaining notes are on the crystal's structure and ground state.", "A real form can lie above another if it is made at high pressure or temperature. DFT can also misrank two forms, as r²SCAN puts rutile above anatase, and hcp Co above bcc.", "The gap in r²SCAN+rVV10 is typically 20 to 30% too narrow, by our tests."], "caution": "Some of these results are doubtful; see the notes after them.", "structure": {"cell": {"a": 6.825, "b": 8.121, "c": 7.088}, "sites": [["Sr", "4a", 0, 0, 0], ["S", "4a", 0, 0, 0.4635], ["S", "8b", 0.1394, 0.1673, 0.6405]], "relaxed_in": "r²SCAN+rVV10", "starting_structure": "a calculated one from the Materials Project"}, "values": {"stable_charges": null, "transition_levels": null}, "ground_state": {"method": "r²SCAN+rVV10", "program": "our DFT code", "energy_above_hull_meV_per_atom": 22, "magnetic_order": "none"}, "notes_on_the_results": {"notes": ["Charges from +1 to −1 were calculated, in a supercell of 48 atoms whose images lie 10.6 Å apart. There, at one mean-value k-point, away from Γ, VASP relaxed ten defect structures with PBEsol, and then, with r²SCAN+rVV10, the best at each charge that the defect held. A relaxation stops, often at its first step in the second functional, once it is predicted to gain under 4 meV more in the first or 8 meV in the second, and that gain is counted. One that runs out of steps may have up to 50 meV left. The size correction (after Kumagai and Oba) uses a static permittivity of 8.0 to 15.8 by axis. Of two sites it is on the one that is lowest at a charge of +1, by 1.21 eV in PBEsol. Its other charges were started only there, and on another site its levels may differ.", "VASP then ran DD-RSH-CAM on two of the defect's structures and on the perfect cell, with the atoms held. Those are the states that were stable in r²SCAN or might become so, and the hybrid hasn't tested any other charge. The valence-band top is the perfect cell's highest level, moved by r²SCAN's step from its k-point to the true top, and the gap of 2.7 eV is DD-RSH-CAM's by our DFT code. DD-RSH-CAM's share of exact exchange falls from 100% at short range to 20% at long range, which is the inverse of the crystal's electronic permittivity, and is half way between at 0.4 Å.", "Its levels in DD-RSH-CAM aren't settled, since at a charge of 0 a carrier has a wide orbital, which in so small a cell gains up to 0.3 eV too much by exchange with itself.", "Counting from the valence-band top, the study from r²SCAN+rVV10's energies, in HSE06's gap of 2.0 eV, has (0/−1) at 0.21 eV. That puts (0/−1) 1.81 eV below HSE06's conduction-band bottom. That study's energy at a charge of 0 isn't plain r²SCAN's, whose self-interaction tends to spread a carrier. The trapped hole's energy is taken from its orbital, as calculated in the same structure without that carrier.", "These further numbers aren't settled. By DD-RSH-CAM's own states, at 0 and −1, (0/−1) lies 0.42 eV above the valence-band top. The energy of so spread a hole depends on the cell. At its one k-point, the perfect crystal's highest filled level lies 0.29 eV below the valence-band top, and the hole gains up to 0.34 eV by exchange with itself.", "The remaining notes are on the crystal's structure and ground state.", "Another structure of this formula, one built by analogy with a form of BaS₃, in space group P-42_1m, lies 10 meV per atom below the crystal."]}, "run_times": {"this_property": ["Our DFT code, r²SCAN DFPT permittivity and Born charges with their ground state (8 atoms, 128 k-points, further k-points of its own for the field's response): 29 s on 16 vCPUs (Intel Xeon).", "Our DFT code, RPA@r²SCAN dielectric matrix at one q-point with its ground state (8 atoms, 4 k-points, 819 empty bands, 150 eV screening cutoff): 13 s on 16 vCPUs (AMD EPYC).", "Our DFT code, DD-RSH-CAM single point (8 atoms, 108 k-points): 49 s on 16 vCPUs (AMD EPYC).", "Our DFT code, DD-RSH-CAM's screened stand-in single point with band energies (8 atoms, 108 k-points, bands at 2 k-points): 62 s on 16 vCPUs (AMD EPYC).", "Our DFT code, r²SCAN single point, 2 runs (8 atoms): 5 s (60 k-points) and 8 s (192 k-points) on 4 vCPUs.", "Our DFT code, r²SCAN single point with band energies (8 atoms, 60 k-points, bands at 79 k-points): 7 s on 16 vCPUs (Intel Xeon).", "Our DFT code, r²SCAN single point with band energies (8 atoms, 60 k-points, bands at 15 k-points): 7 s on 4 vCPUs (AMD EPYC 9R45).", "Our DFT code, HSE06 single point with band energies (8 atoms, 108 k-points, bands at 2 k-points): 58 s on 16 vCPUs (AMD EPYC).", "Our DFT code, r²SCAN single point with band energies (8 atoms, 108 k-points, bands at 4 k-points): 9 s on 4 vCPUs (AMD EPYC).", "Our DFT code, r²SCAN DFPT Γ-point phonons, permittivity and Born charges with their ground state (8 atoms, 128 k-points, further k-points of its own for the field's response): 31 s on 16 vCPUs (AMD EPYC).", "Our DFT code, r²SCAN DFPT Γ-point phonons with their ground state (8 atoms, 500 k-points): 40 s on 16 vCPUs (AMD EPYC).", "pydefect, finite-size charge corrections, 19 runs: 2 to 3 s each on 4 vCPUs, summing to 52 s.", "Its runs, timed or not, include those on the perfect crystal, and the semilocal search for the defect's structures."]}}